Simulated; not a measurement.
{"formula": "SrHfP2", "space_group": "R3m", "property": "plasma frequency and Fermi velocity", "method": {"name": "r²SCAN", "program": "The DFT code and BoltzTraP2 26.3.1", "known_error": "In our tests on 28 metals, its plasma frequencies missed the measured ones by 13% in the median and were mostly too high, most of all in the magnets Fe and FeSn, at 1.7 and 2.6 times the measured."}, "notes": ["BoltzTraP2 interpolated the bands from 598 irreducible k-points. The sums over the Fermi surface are at 300 K, without spin–orbit coupling. The plasma frequency is Drude's, unscreened. All electrons are taken to have one mean free path λ, which isn't calculated. Correlations that make electrons heavier are left out."], "caution": "Some of these results are doubtful; see the notes after them.", "values": {"plasma_frequency_eV": 1.41, "rms_fermi_velocity_1e5_m_per_s": 4.07, "resistivity_times_mean_free_path_1e-16_ohm_m2": 107, "lowest_plasma_frequency_eV": 0.85, "highest_plasma_frequency_eV": 1.62, "resistivity_times_mean_free_path_along_best_axis_1e-16_ohm_m2": 84.3, "resistivity_times_mean_free_path_along_worst_axis_1e-16_ohm_m2": 238}, "structure": {"cell": {"a": 3.881, "c": 21.158}, "sites": [["Sr", "3a", 0, 0, 0], ["Hf", "3a", 0, 0, 0.1709], ["P", "3a", 0, 0, 0.5719], ["P", "3a", 0, 0, 0.7678]], "relaxed_in": "r²SCAN", "starting_structure": "a calculated one from the Alexandria database"}, "ground_state": {"method": "r²SCAN", "program": "dft", "energy_above_hull_meV_per_atom": 79, "magnetic_order": "none"}, "notes_on_the_results": {"notes": ["The plasma frequency is 1.62 eV in the ab plane and 0.85 along c, with a root mean square of 1.41. On their own k-mesh, these sums have 0.11 states per eV and atom at the Fermi level.", "The resistivity times λ is 84.3 × 10⁻¹⁶ Ω m² in the ab plane and 238 along c, with a harmonic mean of 107.", "In this method it has few carriers, whose number rests on a slight overlap of the bands, so these figures are only rough.", "The remaining notes are on the crystal's structure and ground state.", "The crystal lies 79 meV per atom above another structure of this formula, one from Alexandria in space group R-3m."]}, "run_times": {"this_property": ["r²SCAN single point with band energies, 5 runs (4 atoms, 500 k-points): from 12 s (bands at 98 k-points) to 24 s (bands at 598 k-points) on 4 vCPUs (Intel Xeon), summing to 88 s.", "BoltzTraP2, band interpolation and Boltzmann transport, 3 runs (4 atoms, 4 bands): from 3 s (98 irreducible k-points) to 4 s (598 irreducible k-points) on 4 vCPUs (AMD EPYC), summing to 10 s.", "Together these used 6.5 vCPU-minutes."]}}